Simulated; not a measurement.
{"formula": "Ba4AlSb4", "space_group": "P4_2/nmc", "property": "Mössbauer parameters", "of": {"nucleus": "121Sb"}, "method": {"name": "r²SCAN+rVV10", "program": "dft", "known_error": "In our tests its isomer shifts missed 16 measured ones by 0.5 mm/s on average, and its quadrupole couplings missed 83 measured ones of various elements, three of them Sb's, by 10% in the median."}, "notes": ["The parameters are for atoms at rest. Velocities are for the γ ray of 37.13 keV. The coupling is eQVzz, for the ground level's tabulated quadrupole moment Q of −543 mb (Stone, IAEA, INDC(NDS)-0833, 2021).", "The isomer shift is against InSb, from the density at the nucleus by a straight line that is fitted to the measured shifts of 16 sites. In our tests that line put InSb itself at +0.47 mm/s, and not at zero. How well it ranks similar crystals hasn't been tested.", "Spin–orbit coupling is left out, which can move the gradients at and beside Sb. In our tests it moved some heavy elements' by next to nothing, and Bi's in Bi₂Se₃ by over half."], "values": {"sites": {"Sb": {"isomer_shift_mm_per_s": 0.72, "quadrupole_coupling_mm_per_s": -6.45, "Vzz_1e21_V_per_m2": 14.7, "asymmetry": 0.41, "Vzz_axis": "towards a neighbouring Al"}}}, "structure": {"origin_choice": 2, "cell": {"a": 9.954, "c": 7.19}, "sites": [["Ba", "8g", 0.25, 0.0158, 0.5552], ["Al", "2a", 0.75, 0.25, 0.75], ["Sb", "8g", 0.25, 0.52, 0.0474]], "relaxed_in": "r²SCAN+rVV10", "starting_structure": "a calculated one from the Alexandria database"}, "ground_state": {"method": "r²SCAN+rVV10", "program": "dft", "energy_above_hull_meV_per_atom": 53, "magnetic_order": "none"}, "notes_on_the_results": {"notes": ["By Löwdin's projections, Sb's valence shell holds 1.53 s and 3.85 p electrons, of which the p orbital along the axis of Vzz holds 1.14 electrons, and the two across it 1.35 each on average. These counts move charge from anions to cations, so they compare only between sites with like neighbours, and to about 0.03 electron. In our tests such counts followed large changes of a gradient, but not always those of about 10%. In a few test crystals an s electron was worth about −19 mm/s of shift, and a p electron +1."]}, "run_times": {"this_property": ["r²SCAN+rVV10 single point with electric field gradients, 2 runs (18 atoms): 33 s (300 k-points) and 38 s (175 k-points) on 16 vCPUs (Intel Xeon).", "r²SCAN+rVV10 single point (18 atoms, 175 k-points): 42 s on 16 vCPUs (Intel Xeon).", "Together these used 30 vCPU-minutes."]}}